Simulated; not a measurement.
{"subject": "Diffusion of one Y adatom on bare tetragonal W₂N(001), of the β-Mo₂N type", "series": ["Adatoms on bare tetragonal W₂N(001), of the β-Mo₂N type, in which the adatom changes", "Y adatoms on bare faces of compounds and semiconductors, in which the substrate changes"], "substrate": "The cell has W₆₄N₃₂ and one adatom, in 12.10 × 12.10 Å at 90°, and is 21.8 Å high. The slab was cut from the bulk crystal, with 4 atomic layers. The lowest 2 are held at the bulk's places. The best arrangements from annealing with the learned potential PET-MAD-S were at most 0.01 eV lower in DFT. Its lattice constants are r²SCAN+rVV10's. This ordered crystal is a model of the cubic phase, whose N atoms are disordered. So a structure in which the slab's atoms have moved far can count some of that gain as binding. The clean slab was relaxed in each semilocal method, also from one random shake, which found nothing lower by over 0.02 eV.", "method": {"rev-vdW-DF2": "Plane-wave PAW in the DFT code, with a cutoff of 510 eV (the middle of a smooth one), 3 × 3 k-points centred on Γ, Gaussian smearing of 0.15 eV extrapolated to zero, and a dipole correction. Sites and saddles were run without spin, unless a test of each found a lower magnetic state. Each site and saddle is converged to 0.03 eV/Å on DFT's own forces, and each saddle's DFT curvature along its path is negative or nearly zero, unless a doubt says otherwise. Forces had an SCF tolerance of 1e-6 eV an atom, which is looser than the default. Each energy had the default, and the program's search for lower electronic states. In a magnetic slab that search keeps the order of the slab's moments.", "r²SCAN+rVV10": "Converged in the same way in the same cell, with a cutoff of 510 eV. Its points began at rev-vdW-DF2's, and it had no search of its own for other sites or paths.", "RPBE": "Converged in the same way in the same cell, with a cutoff of 510 eV. Its points began at rev-vdW-DF2's, and it had no search of its own for other sites or paths.", "search": "The learned potential PET-MAD-S v1.6.0 and then PET-OMAD-S v1.0.0, corrected to this case's 18 rev-vdW-DF2 points, proposed the structures. From 9 unlike places it found 2 sites and traced 1 path between sites. Exchange with the surface's atoms isn't covered. Every energy here is DFT's, but which sites a saddle joins, and the stability of each point in other directions, rest on that corrected potential.", "left_out": "The energies have no zero-point or thermal part, and no spin–orbit coupling. The cell is neutral, and the surface has no defects but those named."}, "known_errors": ["Against 87 measured barriers on flat faces, mostly of metals, r²SCAN+rVV10's median error is 26% (0.08 eV), more often too high than too low, which misses our mark of 20%. Between cases that share an adatom or a substrate and differ by over 0.1 eV, it has the right order in 169 of 186 pairs, with a mean error of 47% of the mean difference. The measurements have errors too, and those of different laboratories sometimes differ severalfold. Only 9 of them aren't on metals (Ge(001), Si(001), TiO2(110), graphene), and there the median error is 31% (0.09 eV), or 26% in PBEsol.", "Against 26 measured adsorption energies of metal atoms, nearly all on metals, r²SCAN+rVV10's median error is 26% (0.53 eV; always guessing the measured median gives 15%), and it binds too strongly in 21. That misses our mark of 10%.", "A harder search from other starts, begun on another potential, was made for 19 random cases of this sort (4 slower ones, on the less symmetric faces above all, had not ended, and may do worse). It changed 1 of 18 barriers by over 0.03 eV (+0.12 eV), and 3 more had a value in only one of the searches. Rearranged structures are only met by chance, and it met one over 0.1 eV below the usual search's lowest in 4 of those cases. In one its lowest site was 0.1 eV (3%) lower.", "Thicker or wider slabs of this sort weren't tried with an adatom."], "meanings": "An adsorption energy is from the clean slab and the free atom, and is negative where the atom binds. A barrier for hopping is the highest saddle on the lowest route that was found from the adatom's lowest site to a copy of it, less that site's energy. A structure counts as rearranged, and not as a site, if an atom of the slab has left its place, or if the adatom lies over 2 Å below where it would touch the slab from above (by covalent radii).", "doubts": ["Some of these results are doubtful; see the notes after them."], "energies_eV": {"barrier for hopping, in the easiest direction": {"rev-vdW-DF2": 0.723, "r²SCAN+rVV10": 0.958, "RPBE": 0.714}, "adsorption energy": {"rev-vdW-DF2": -4.963, "r²SCAN+rVV10": -5.252, "RPBE": -4.218}}, "agreement_between_methods": ["The barrier for hopping spans 0.244 eV among these 3 methods, or 31% of their mean size.", "The adsorption energy spans 1.034 eV among these 3 methods, or 21% of their mean size.", "They agree on the sign of each energy that more than one of them gives."], "rates_per_second": {"about": "At 25, 100, 250 and 400 °C, for crossing one copy of that saddle from the site that its barrier counts from, by transition-state theory with no tunnelling or recrossing. Every method takes rev-vdW-DF2's prefactors, which treat the adatom alone, on a held slab, as a quantum harmonic oscillator. The prefactors haven't been checked against measurements, and an error of 0.1 eV in a barrier changes a rate 49-fold at 25 °C and 5.6-fold at 400 °C.", "hopping, in the easiest direction": {"prefactor": "1.8e12, 1.8e12, 1.8e12, 1.8e12 (from vibrations of 1.8, 2.3 and 6.2 THz at the site, and 2.9 and 4.9 THz across the saddle)", "rev-vdW-DF2": "1.1e0, 3.1e2, 2.0e5, 6.9e6", "r²SCAN+rVV10": "1.2e-4, 2.1e-1, 1.1e3, 1.2e5", "RPBE": "1.6e0, 4.1e2, 2.4e5, 8.1e6", "fastest_over_slowest": "1.3e4, 2.0e3, 2.2e2, 67"}}, "routes_in_rev-vdW-DF2": {"barrier for hopping, in the easiest direction": "Routes of this height span the whole plane. On the corrected potential one of them has 2 moves, of 3.0 and 3.0 Å, and advances by (3.0, 3.0) Å."}, "sites_and_saddles_in_rev-vdW-DF2": {"lowest site": {"nearest_neighbours_A": "1 N at 2.20, 2 W at 3.09, 2 W at 3.11", "height_over_the_clean_slab's_outermost_atom_A": 1.9, "most_displaced_atom_of_the_slab": "N, by 0.30 Å", "adatom's_Bader_charge_e": 1.16, "adatom's_Hirshfeld_moment_muB": 0.0, "change_in_the_work_function_eV": -0.68, "atoms_around_the_adatom_A": "Y 0.00 0.00 0.00; N 0.00 0.00 -2.20; W -1.51 1.51 -2.23; W 1.52 -1.52 -2.23; W -1.61 -1.62 -2.12; W 1.62 1.61 -2.12"}, "saddle of the hop": {"energy_over_the_lowest_site_eV": 0.723, "nearest_neighbours_A": "1 N at 2.73, 1 W at 2.77, 1 W at 2.87", "height_over_the_clean_slab's_outermost_atom_A": 2.01, "most_displaced_atom_of_the_slab": "W, by 0.12 Å", "adatom's_Bader_charge_e": 1.06, "adatom's_Hirshfeld_moment_muB": 0.0, "change_in_the_work_function_eV": -0.59, "adatom's_rough_share_of_the_motion_along_the_path": 0.97, "atoms_around_the_adatom_A": "Y 0.00 0.00 0.00; N 1.78 -0.17 -2.07; W 0.26 1.39 -2.38; W 0.20 -1.78 -2.24; W -2.72 1.29 -2.25; N -1.28 2.91 -2.11; W -2.73 -1.65 -2.32; N -1.28 -3.26 -2.02"}, "other site 1": {"energy_over_the_lowest_site_eV": 0.419, "nearest_neighbours_A": "1 W at 2.99, 1 W at 3.00, 2 W at 3.04", "height_over_the_clean_slab's_outermost_atom_A": 1.88, "most_displaced_atom_of_the_slab": "N, by 0.08 Å", "adatom's_Bader_charge_e": 1.08, "adatom's_Hirshfeld_moment_muB": 0.0, "change_in_the_work_function_eV": -0.58, "atoms_around_the_adatom_A": "Y 0.00 0.00 0.00; W 1.51 -1.51 -2.10; W -1.51 1.51 -2.10; W -1.50 -1.50 -2.18; W 1.50 1.50 -2.18; N 0.01 -3.08 -1.93; N 3.08 -0.01 -1.93; N -3.08 0.01 -1.94; N -0.01 3.08 -1.94; W 0.00 0.00 -3.88"}}, "clean_surface": {"work_function_eV": {"rev-vdW-DF2": 4.22, "r²SCAN+rVV10": 3.87, "RPBE": 3.7}, "top_layer's_d_band_centre_from_the_Fermi_level_eV": {"rev-vdW-DF2": {"W": -0.22}}, "largest_Hirshfeld_moment_of_an_atom_muB": {"rev-vdW-DF2": 0.0, "r²SCAN+rVV10": 0.42, "RPBE": 0.0}}, "free_atom": {"moment_muB": {"rev-vdW-DF2": 1.0, "r²SCAN+rVV10": 1.0, "RPBE": 1.0}}, "notes_on_the_results": {"doubts": ["The clean slab is magnetic in r²SCAN+rVV10 (up to 0.42 μB on an atom), but not in rev-vdW-DF2 and RPBE. That magnetism may be an error of the functional, which its values then carry."]}, "run_times": ["r²SCAN+rVV10 relaxation of a clean slab (96 atoms): 4,241 s on 16 vCPUs (AMD EPYC).", "rev-vdW-DF2 relaxation of a clean slab, 2 runs (96 atoms): 83 to 609 s each on 16 vCPUs (AMD EPYC).", "search for sites and paths on the learned potential PET-MAD-S v1.6.0 (97 atoms): 127 s on 8 vCPUs (Intel Xeon).", "rev-vdW-DF2 single points that steer the search in the DFT code, 4 runs (97 atoms): 20 to 21 s each on one H100.", "search for sites and paths on the learned potential PET-OMAD-S v1.0.0, corrected to the DFT points so far, 2 runs (97 atoms): 140 to 235 s each on 8 vCPUs (AMD EPYC, Intel Xeon).", "rev-vdW-DF2 points that settle a minimum, and its search for lower states, in the DFT code, 2 runs (97 atoms): 44 to 53 s each on one H100.", "rev-vdW-DF2 points that settle a saddle, and its search for lower states, in the DFT code (97 atoms): 62 s on one H100.", "rev-vdW-DF2 single point of a clean slab, with the search for lower states, in the DFT code (96 atoms): 494 s on 16 vCPUs (AMD EPYC).", "rev-vdW-DF2 states of a free atom in the DFT code (1 atoms): 54 s on 8 vCPUs (AMD EPYC 9755).", "rev-vdW-DF2 single points for the adatom's vibrations in the DFT code, 2 runs (97 atoms): 36 to 41 s each on one H100.", "r²SCAN+rVV10 single point of a clean slab, with the search for lower states, in the DFT code (96 atoms): 2,862 s on 16 vCPUs (AMD EPYC).", "r²SCAN+rVV10 states of a free atom in the DFT code (1 atoms): 197 s on 8 vCPUs (Intel Xeon).", "r²SCAN+rVV10 points that settle a minimum, and its search for lower states, in the DFT code (97 atoms): 117 s on one H100.", "r²SCAN+rVV10 points that settle a saddle, and its search for lower states, in the DFT code (97 atoms): 172 s on one H100.", "RPBE relaxation of a clean slab, 2 runs (96 atoms): 103 to 472 s each on 16 vCPUs (AMD EPYC).", "RPBE single point of a clean slab, with the search for lower states, in the DFT code (96 atoms): 574 s on 16 vCPUs (AMD EPYC).", "RPBE states of a free atom in the DFT code (1 atoms): 54 s on 8 vCPUs (Intel Xeon).", "RPBE points that settle a minimum, and its search for lower states, in the DFT code (97 atoms): 45 s on one H100.", "RPBE points that settle a saddle, and its search for lower states, in the DFT code (97 atoms): 63 s on one H100."]}